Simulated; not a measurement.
{"formula": "VAlGe", "space_group": "P3_212", "property": "plasma frequency and Fermi velocity", "method": {"name": "r²SCAN", "program": "The DFT code and BoltzTraP2 26.3.1", "known_error": "In our tests on 28 metals, its plasma frequencies missed the measured ones by 13% in the median and were mostly too high, most of all in the magnets Fe and FeSn, at 1.7 and 2.6 times the measured."}, "notes": ["BoltzTraP2 interpolated the bands from 632 irreducible k-points. The sums over the Fermi surface are at 300 K, without spin–orbit coupling, averaged over magnetic domains. The plasma frequency is Drude's, unscreened. All electrons are taken to have one mean free path λ, which isn't calculated. Correlations that make electrons heavier are left out.", "These are the figures of the magnetic order that is given, and can change much with that order.", "The remaining notes are on the crystal's structure and ground state.", "r²SCAN can give a metal moments that are too large, or that the real one lacks, and can choose the wrong order."], "caution": "The crystal's structure or ground state is in some doubt; see the notes after the results.", "structure": {"cell": {"a": 4.778, "c": 6.628}, "sites": [["V", "3a", 0.1553, 0.8447, "2/3"], ["Al", "3a", 0.4939, 0.5061, "2/3"], ["Ge", "3a", 0.8301, 0.1699, "2/3"]], "relaxed_in": "r²SCAN", "starting_structure": "a calculated one, made by putting other elements into a structure from the Materials Project or the Crystallography Open Database and relaxing it with the learned potential PET-OMat"}, "values": {"plasma_frequency_eV": 1.83, "rms_fermi_velocity_1e5_m_per_s": 2.05, "resistivity_times_mean_free_path_1e-16_ohm_m2": 33.7, "lowest_plasma_frequency_eV": 1.68, "highest_plasma_frequency_eV": 1.9, "resistivity_times_mean_free_path_along_best_axis_1e-16_ohm_m2": 31.3, "resistivity_times_mean_free_path_along_worst_axis_1e-16_ohm_m2": 39.6}, "ground_state": {"method": "r²SCAN", "program": "dft", "energy_above_hull_meV_per_atom": 68, "magnetic_order": "antiferromagnetic"}, "notes_on_the_results": {"notes": ["The plasma frequency is 1.90 eV in the ab plane and 1.68 along c, with a root mean square of 1.83. On their own k-mesh, these sums have 0.44 states per eV and atom at the Fermi level.", "The resistivity times λ is 31.3 × 10⁻¹⁶ Ω m² in the ab plane and 39.6 along c, with a harmonic mean of 33.7.", "The remaining notes are on the crystal's structure and ground state.", "Another structure of this formula, one built by analogy with a form of MnAlGe, in space group P4/nmm, lies 46 meV per atom below the crystal.", "In its magnetic order, a distortion shifts atoms by up to 0.01 Å, which is averaged out in the structure that is given."]}, "run_times": {"this_property": ["r²SCAN single point with band energies, 5 runs (18 atoms, 324 k-points, spin-polarised): from 40 s (bands at 88 k-points) to 2.9 min (bands at 320 k-points) on 16 vCPUs, summing to 7.7 min.", "BoltzTraP2, band interpolation and Boltzmann transport, 3 runs (18 atoms, 14 bands): from 9 s (222 irreducible k-points) to 13 s (632 irreducible k-points) on 4 vCPUs (AMD EPYC), summing to 33 s.", "Together these used 2.1 vCPU-hours."]}}